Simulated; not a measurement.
{"formula": "Pd5Pt5Cu2", "space_group": "C2/m", "property": "orbital make-up of the electronic states", "method": {"name": "r²SCAN, with Löwdin's projections of the states", "program": "our DFT code", "known_error": "In our tests on 61 crystals, our DFT code and VASP agreed within 0.05 eV on a centre and 1 point on a share nine times in ten, but another choice of orbitals often changes a share by 10 to 60% of itself, and typically moves a centre by 0.1 eV, or by 0.3 for an early metal's d and 0.7 for a metal's p."}, "notes": ["Our DFT code projects the states on free atoms' orbitals, made orthogonal by Löwdin's method, and our own script averages over energy, so counts and shares are approximate.", "A shell's centre is the mean energy of the middle 80% of its filled states, over all its element's atoms, and its marks are the means around their 10% and 90% points. Its count includes its share of the bonds, so a formally empty shell has one too.", "Energies are from the Fermi level, and states are counted down to −12 eV. A shell may have gaps between its marks, so its centre is a mean and needn't be a level. Weight in a distant band can pull a mark far out, and the centre too.", "Densities of states are of both spins, and are converged to about 5%, except beside narrow peaks and in dips. Those at the Fermi level are averaged over about 0.1 eV, so beside a steep edge they take in its tail.", "The rest of the states lies in shells that aren't named, such as most elements' outer s, or in no orbital, as between the atoms. Most metals' empty p shells aren't projected on, so their neighbours' counts and shares take in part of that weight.", "These states are calculated without spin–orbit coupling, which would split Pt 5d."], "structure": {"cell": {"a": 11.662, "b": 3.867, "c": 8.657, "beta": 116.63}, "sites": [["Pd", "2a", 0, 0, 0], ["Pd", "4i", 0.0789, 0, 0.7498], ["Pd", "4i", 0.1683, 0, 0.501], ["Pt", "2d", 0, 0.5, 0.5], ["Pt", "4i", 0.2458, 0, 0.249], ["Pt", "4i", 0.3349, 0, 0.9988], ["Cu", "4i", 0.4168, 0, 0.75]], "relaxed_in": "r²SCAN", "starting_structure": "a calculated one from the Alexandria database"}, "values": {"filled_shells": {"Pd 4d": {"electrons_per_atom": 9.3, "centre_eV": -2.83, "lower_mark_eV": -5.2, "upper_mark_eV": -0.6}, "Pt 5d": {"electrons_per_atom": 9.0, "centre_eV": -3.13, "lower_mark_eV": -5.5, "upper_mark_eV": -0.5}, "Cu 3d": {"electrons_per_atom": 9.7, "centre_eV": -2.09, "lower_mark_eV": -3.8, "upper_mark_eV": -0.8}}, "states_at_the_fermi_level_per_eV_per_atom": 1.27, "mean_states_per_eV_per_atom_in_ranges_from_the_fermi_level": {"−1.5 to 0 eV": 1.61, "−0.3 to 0 eV": 1.42, "0 to 0.3 eV": 0.98, "0 to 1.5 eV": 0.45}, "shares_at_the_fermi_level_percent": {"Pt 5d": 49, "Pd 4d": 40, "Cu 3d": 4, "the rest": 6}, "states_at_the_fermi_level_per_eV_per_atom_of_its_element": {"Pd 4d": 1.23, "Pt 5d": 1.49, "Cu 3d": 0.34}}, "ground_state": {"method": "r²SCAN", "program": "our DFT code", "energy_above_hull_meV_per_atom": 22, "magnetic_order": "none"}, "repeats": [{"of": "the analysis of the shells", "report": ["Our own script projected VASP's r²SCAN states of our DFT code's structure on free atoms' orbitals, made orthogonal by Löwdin's method, so counts and shares are approximate.", "Filled states per atom, of the shells that this analysis covers, with their centre, and in brackets their mean energies around the 10% and the 90% mark: Pd 4d, 9.3 electrons at −2.82 eV (−5.19 to −0.61); Pt 5d, 9.0 electrons at −3.13 eV (−5.53 to −0.55); Cu 3d, 9.8 electrons at −2.09 eV (−3.78 to −0.77).", "Energies are from the Fermi level, and states are counted down to −12 eV. A shell may have gaps between its marks, and a little weight in a distant band can pull either one far out."]}, {"of": "the analysis of the Fermi level", "report": ["Our own script projected VASP's r²SCAN states of our DFT code's structure on free atoms' orbitals, made orthogonal by Löwdin's method, so counts and shares are approximate.", "States at the Fermi level, per eV and per atom of each element: Pd 4d 1.224, Pt 5d 1.467 and Cu 3d 0.335. So the states there are 41% Pd 4d, 49% Pt 5d, 4% Cu 3d and 6% in other orbitals.", "All the states, of both spins, per eV and atom: 1.257 at the Fermi level. Below it they average 1.419 over 0.3 eV and 1.608 over 1.5 eV, and above it 0.977 and 0.450.", "Within 1.5 eV of the Fermi level, and averaged over about 0.1 eV, that density is highest (1.93) at −0.55 eV. It is lowest (0.23) at +1.30 eV."]}], "notes_on_the_results": {"notes": ["Within 1.5 eV of the Fermi level the density of states, per eV and atom and averaged over about 0.1 eV, is highest (1.92) at −0.55 eV. Within 1.5 eV of the Fermi level it is lowest (0.23) at +1.30 eV.", "The remaining notes are on the crystal's structure and ground state.", "Another structure of this formula, one from Alexandria in space group C2/m too but with its atoms arranged differently, lies 6 meV per atom below the crystal."]}, "run_times": {"this_property": ["Our DFT code, r²SCAN single point with density of states (12 atoms, 10×10×10 k-mesh, 19×19×19 k-mesh for the density of states): 2.5 min on 16 vCPUs (AMD EPYC)."]}}